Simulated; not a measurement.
{"formula": "Cu2AuZn5", "space_group": "Fmmm", "property": "Mössbauer parameters", "of": {"nucleus": "197Au"}, "method": {"name": "r²SCAN", "program": "dft", "known_error": "Those of linear gold(I) were 11 to 38% too small, and those of square-planar gold(III) up to 1.9 mm/s off, most of all where the measured one is near zero."}, "notes": ["Spin–orbit coupling is left out, which can move the gradients at and beside Au. In our tests it moved some heavy elements' by next to nothing, and Bi's in Bi₂Se₃ by over half.", "The line was fitted to shifts from −1.47 to +2.45 mm/s, so one outside that range may be further off."], "caution": "The crystal's structure or ground state is in some doubt; see the notes after the results.", "structure": {"cell": {"a": 5.491, "b": 7.128, "c": 11.161}, "sites": [["Cu", "8i", 0, 0, 0.2549], ["Au", "4a", 0, 0, 0], ["Zn", "4b", 0, 0, 0.5], ["Zn", "16j", 0.25, 0.25, 0.1336]], "relaxed_in": "r²SCAN", "starting_structure": "a calculated one from the Alexandria database"}, "values": {"sites": {"Au": {"isomer_shift_mm_per_s": null, "quadrupole_splitting_mm_per_s": -0.28, "Vzz_1e21_V_per_m2": -2.55, "asymmetry": 0.55, "Vzz_axis": "along c (towards a neighbouring Cu)"}}}, "ground_state": {"method": "r²SCAN", "program": "dft", "energy_above_hull_meV_per_atom": 41, "magnetic_order": "none"}, "notes_on_the_results": {"notes": ["The parameters are for atoms at rest. Velocities are for the γ ray of 77.3 keV. The splitting has the sign of eQVzz, for the ground level's tabulated quadrupole moment Q of +547 mb (Stone, IAEA, INDC(NDS)-0833, 2021).", "At Au the isomer shift comes out as +2.58 mm/s.", "At Au, a coarser mesh of k-points changes the quadrupole splitting by 0.03 mm/s.", "By Löwdin's projections in the DFT code, Au's d orbitals hold 9.76 electrons, and dxy + dx²−y² − (dxz + dyz)/2 − dz² is −0.01, with z along the axis of Vzz. These counts move charge from anions to cations, so they compare only between sites with like neighbours, and to about 0.03 electron. A positive imbalance makes Vzz more positive, but uneven p orbitals, which aren't counted, often outweigh it.", "The isomer shift is against a source in Pt, from the density at the nucleus by a straight line that is fitted to the measured shifts of 12 sites. It misses those by nearly a fifth of their range, so the shift isn't given as a value.", "The remaining notes are on the crystal's structure and ground state.", "Started from a learned potential's guess instead, DFT relaxes the crystal into another form, with space group I4/mmm and 13.62 Å³ per atom, which is 9 meV per atom lower, and which the energy above the hull doesn't count."]}, "run_times": {"this_property": ["r²SCAN single point with electric field gradients (8 atoms, 3,888 k-points): 72 s on 4 vCPUs (Intel Xeon).", "r²SCAN single point with electric field gradients on a coarser k-mesh as a check (8 atoms, 1,620 k-points): 41 s on 4 vCPUs (Intel Xeon).", "r²SCAN single point (8 atoms, 972 k-points): 41 s on 4 vCPUs (AMD EPYC).", "Together these used 10 vCPU-minutes."]}}